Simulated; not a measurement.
{"formula": "TbVO4", "space_group": "I4_1/amd", "property": "relaxed structure and ground state", "method": {"name": "r²SCAN", "program": "VASP 6.6.1", "in_general": "The crystal is relaxed with density functional theory in VASP, a plane-wave PAW code, using r²SCAN, a meta-GGA functional, with spin. DFT starts from a learned potential's guess (PET-MAD or PET-OMat) where that lies near the starting structure, and from the starting structure too where the guess goes far. A few collinear magnetic orders are tried wherever a moment survives, and the relaxation keeps the starting symmetry unless such an order lowers it. All this is at 0 K, for perfectly ordered crystals, without zero-point energy, spin–orbit coupling, a Hubbard U or long-range dispersion forces. VASP gives the energies, forces and stresses, and our own optimiser moves the atoms and the cell, with the stress corrected for the finite cutoff.", "caveats": ["Holding 4f in the core leaves false steps in formation energy. Beyond La's own error against measurement, our sesquioxides in plain r²SCAN are bound too weakly by 0.4 eV for each Pr, 0.2 for Nd and 0.1 for Sm, Gd or Lu, and too strongly by 0.1 for Tb to Er and 0.25 for Tm.", "The steps are smaller in halides and alloys. The energy above competing phases mostly cancels these steps. A frozen 4f shell overstates the lanthanides' contraction. In our r²SCAN tests against measured cells, insulators' volumes were typically 2% too large with Pr or Nd and 1 to 2% too small with Dy to Tm, against 0.5% too large with Y, La or Lu.", "Tb's filled 4f level can really lie above the anions' bands, and narrow the gap greatly. Tb₂O₃'s measured optical gap is 3.8 eV (quoted by Gillen et al., arXiv:1208.0503), while in our test HSE06 gave 5.1 with that shell frozen.", "Our PAW files hold the 4f electrons of Tb in the core, as those of a trivalent ion, so its 4f moments and levels are left out unless a method treats that shell by name."]}, "notes": ["Tb is calculated as trivalent, with its 4f electrons held in the core, so their moment and levels are left out."], "values": {"volume_Å3_per_atom": 13.43, "density_g_per_cm3": 5.65, "band_gap_eV": 3.34, "least_direct_gap_eV": 3.34, "magnetic_order_without_4f_moments": "none"}, "structure": {"origin_choice": 2, "cell": {"a": 7.155, "c": 6.295}, "sites": [["Tb", "4a", 0, 0.75, 0.125], ["V", "4b", 0, 0.25, 0.375], ["O", "16h", 0, 0.0665, 0.2017]], "relaxed_in": "r²SCAN", "starting_structure": "a measured one from the Crystallography Open Database", "before_relaxation": {"space_group": "I4_1/amd", "origin_choice": 2, "cell": {"a": 7.177, "c": 6.329}, "sites": [["Tb", "4a", 0, 0.75, 0.125], ["V", "4b", 0, 0.25, 0.375], ["O", "16h", 0, 0.065, 0.201]]}}, "measured": ["Measured at an unlisted temperature: a = 7.177 Å and c = 6.329 Å (Fuess and Kallel, Journal of Solid State Chemistry 5, 11, 1972; COD 1526059). The relaxed volume is 1.1% smaller. In the measured cell, the relaxed fractional coordinates put every atom within 0.02 Å of its measured place."], "notes_on_the_results": {"notes": ["Relaxed TbVO₄: space group I4_1/amd, 12 atoms in the primitive cell, 13.43 Å³ per atom, 5.65 g/cm³", "Neighbours: Tb has 8 O (4 at 2.32 and 4 at 2.44 Å) [distorted TbO₈ triangular dodecahedron]. V has 4 O at 1.71 Å [VO₄ tetrahedron, angles 101 to 114°]. O has 1 V at 1.71 Å and 2 Tb at 2.32 and 2.44 Å. The shortest Tb–V distance is 3.15 Å, Tb–Tb 3.91 Å and V–V 3.91 Å.", "Formation energy: −3.317 eV per atom, from hcp Tb (space group P6_3/mmc; taken without spin, though weak 5d moments would lower it by about 20 meV per atom), bcc V (space group Im-3m) and O₂ molecules.", "Holding 4f in the core leaves false steps in formation energy. Beyond La's own error against measurement, our sesquioxides in plain r²SCAN are bound too weakly by 0.4 eV for each Pr, 0.2 for Nd and 0.1 for Sm, Gd or Lu, and too strongly by 0.1 for Tb to Er and 0.25 for Tm. The steps are smaller in halides and alloys. The energy above competing phases mostly cancels these steps. A frozen 4f shell overstates the lanthanides' contraction. In our r²SCAN tests against measured cells, insulators' volumes were typically 2% too large with Pr or Nd and 1 to 2% too small with Dy to Tm, against 0.5% too large with Y, La or Lu. Tb's filled 4f level can really lie above the anions' bands, and narrow the gap greatly. Tb₂O₃'s measured optical gap is 3.8 eV (quoted by Gillen et al., arXiv:1208.0503), while in our test HSE06 gave 5.1 with that shell frozen.", "Magnetism: no moments survive from a start with parallel spins. Tb's 4f moment is left out, since its 4f electrons are held in the core.", "Band gap (r²SCAN): 3.34 eV, direct, at Γ."]}, "run_times": {"this_calculation": ["VASP, r²SCAN single point, 2 runs (12 atoms): 1.9 min (5×5×5 k-mesh) and 3.1 min (3×3×3 k-mesh, spin-polarised, light settings) on 4 vCPUs (AMD EPYC).", "The learned potential PET-OMat, finite-difference Hessian to precondition DFT's relaxation (12 atoms): 8 s on 4 vCPUs (AMD EPYC).", "VASP, r²SCAN relaxation (12 atoms, 3×3×3 k-mesh, 2 steps): 1.7 min on 4 vCPUs (AMD EPYC).", "VASP, r²SCAN single point with band energies (12 atoms, 4×4×4 k-mesh, bands at 79 k-points): 5.2 min on 4 vCPUs (AMD EPYC).", "Together these used 48 vCPU-minutes."]}}